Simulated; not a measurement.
{"formula": "C8H10N4O2", "space_group": "P2_1/c", "property": "relaxed structure and formation energy", "method": {"name": "r²SCAN+rVV10", "program": "dft", "known_error": "On molecular and organic crystals with hydrogen in our tests, none with a Hubbard U, it put 14 formation energies 0.1 eV per atom below their measured enthalpies, and made volumes 5% too small, on average. Its competing phases and elements may have used any of our builds. Put on one zero, their energies agreed within 0.13 meV per atom in nine of ten, but about one magnetic run in fifty ended in another state."}, "notes": ["The hull is built from a list of measured and predicted phases of these elements, in the same method. Most of those were relaxed by a learned potential and then loosely by DFT, which in a few left the potential's cell as it was.", "The formation energy leaves out zero-point energy, which matters with so much hydrogen, and in our tests those of compounds rich in N–H bonds lay 0.06 to 0.19 eV per atom below their measured enthalpies.", "The cohesive energy is relative to free atoms, and not to free molecules.", "An organic compound can lie far above the hull and still keep, since its bonds change only over high barriers.", "The groups are judged by their atoms' distances, and leave out bonds to metals.", "A label such as C1 counts that element's sites, in the structure's order.", "The formation energy is relative to graphite, H₂ molecules, O₂ molecules and N₂ molecules.", "Our list of phases has no other structure of this formula, so none was compared.", "In a crystal of molecules, the gap in r²SCAN+rVV10 was typically 35 to 45% narrower than by G₀W₀ in our tests."], "structure": {"cell": {"a": 8.345, "b": 4.943, "c": 10.39, "beta": 109.51}, "sites": [["C", "4e", 0.0158, 0.1645, 0.3969], ["C", "4e", 0.1188, 0.7013, 0.0552], ["C", "4e", 0.1367, 0.5379, 0.9513], ["C", "4e", 0.2789, 0.5787, 0.8992], ["H", "4e", 0.0244, 0.2933, 0.315], ["H", "4e", 0.2103, 0.6415, 0.6003], ["H", "4e", 0.2799, 0.194, 0.8313], ["H", "4e", 0.423, 0.0932, 0.2999], ["H", "4e", 0.4305, 0.0458, 0.0681], ["O", "4e", 0.495, 0.6849, 0.3729], ["N", "4e", 0.3121, 0.1128, 0.3186], ["N", "4e", 0.3611, 0.6932, 0.4283]], "relaxed_in": "r²SCAN+rVV10", "before_relaxation": {"source": "a measured one from the Crystallography Open Database", "space_group": "P2_1/c", "cell": {"a": 8.401, "b": 4.985, "c": 10.714, "beta": 107.41}, "sites": [["C", "4e", 0.0091, 0.1399, 0.3911], ["C", "4e", 0.1247, 0.6776, 0.0616], ["C", "4e", 0.137, 0.539, 0.9518], ["C", "4e", 0.28, 0.5814, 0.9003], ["H", "4e", 0.018, 0.239, 0.32], ["H", "4e", 0.212, 0.707, 0.606], ["H", "4e", 0.282, 0.228, 0.828], ["H", "4e", 0.41, 0.089, 0.299], ["H", "4e", 0.431, 0.062, 0.067], ["O", "4e", 0.4976, 0.6871, 0.3748], ["N", "4e", 0.3136, 0.1056, 0.3195], ["N", "4e", 0.3617, 0.6947, 0.4307]]}}, "values": {"formation_energy_eV_per_atom": -0.137, "energy_above_hull_meV_per_atom": 283, "cohesive_energy_eV_per_atom": 4.72, "band_gap_eV": 2.55, "gap_is_direct": false, "least_direct_gap_eV": 2.69, "density_g_per_cm3": 1.6, "volume_Å3_per_atom": 8.42, "magnetic_order": "none", "covalent_groups_of_non_metals_per_formula_unit": {"C8H10N4O2": 1}, "dimensions_of_bonding": 0, "is_polar": false, "nearest_neighbours_Å": {"H–O": 0.99, "H–N": 1.01, "C–H": 1.08, "C–N": 1.3, "C–C": 1.38}, "neighbours": {"C1 and C2": "1 H at 1.08 Å and 2 C at 1.38 to 1.40 Å (C–C–C 121°)", "C3": "3 C (2 at 1.40 and 1 at 1.47 Å)", "C4": "2 N at 1.30 and 1.35 Å and 1 C at 1.47 Å", "H1 and H2": "1 C at 1.08 Å", "H3": "1 N at 1.01 Å, facing 1 N at 2.16 Å (N–H···N 147°)", "H4": "1 N at 1.01 Å, facing 1 O at 2.17 Å (N–H···O 134°)", "H5": "1 O at 0.99 Å, facing 1 N at 1.81 Å (O–H···N 156°)", "O": "1 H at 0.99 Å and 1 N at 1.42 Å", "N1": "2 H at 1.01 Å (114° apart) and 1 C at 1.35 Å", "N2": "1 C at 1.30 Å and 1 O at 1.42 Å (C–N–O 111°)"}, "lowest_mixture_of_other_formulas": [{"formula": "NH4CH2O2N", "space_group": "Ibam", "share_of_atoms": 0.458, "formation_energy_eV_per_atom": -0.731, "structure_is_from": "the Materials Project"}, {"formula": "C", "share_of_atoms": 0.271}, {"formula": "NH3", "space_group": "P2_13", "share_of_atoms": 0.167, "formation_energy_eV_per_atom": -0.365, "structure_is_from": "the Materials Project"}, {"formula": "C3H6N6", "space_group": "P2_1/c", "share_of_atoms": 0.104, "formation_energy_eV_per_atom": -0.23}], "energy_above_that_mixture_meV_per_atom": 283}, "measured": ["Measured at 133 K: a = 8.401 Å, b = 4.985 Å, c = 10.714 Å and β = 107.41° (New J. Chem., 2003; COD 7050550). The relaxed volume is 5.6% smaller. In the measured cell, the relaxed fractional coordinates put every atom but H within 0.15 Å of its measured place, and every H within 0.34 Å. A measured place of H is often rough, above all where it was found with X-rays, which hardly see H and put it too near the atom that it is bonded to.", "Measured: volume 8.92 Å³/atom (133 K, diffraction)."], "notes_on_the_results": {"notes": ["DFT reaches this structure both by itself and after a learned potential has taken the relaxation's first steps. No distortion of lower symmetry was looked for, except any that an order of spins or orbitals brings, so the crystal may be unstable against one.", "Its volume ends 6% smaller than in the measured structure from which it began. The calculation leaves out thermal and zero-point expansion.", "The strongest bonds, judged by their lengths, form separate C₈H₁₀O₂N₄ groups, and the shortest contact between those is H–N at 1.81 Å. Between atoms other than H it is O–N at 2.75 Å.", "No moments survive from a start with parallel spins.", "The band gap is indirect, from a point near k = (0, 0.43, 0) to a point near k = (0.5, 0.45, −0.01). The least direct gap lies at a point near k = (0.4, 0.43, 0). Here k is in the reciprocal axes of the conventional cell."]}, "run_times": {"relaxation_and_ground_state": ["The learned potential PET-MAD, first guess at the structure, which DFT may not use (48 atoms): 28 s on 4 vCPUs (AMD EPYC).", "r²SCAN+rVV10 single point, 2 runs (48 atoms, 24 k-points, spin-polarised): 6 to 8 s each on 16 vCPUs (AMD EPYC).", "r²SCAN+rVV10 relaxation, 5 runs (48 atoms): from 7 s (32 k-points, 2 steps) to 25 s (24 k-points, 14 steps) on 16 vCPUs (AMD EPYC), summing to 70 s.", "r²SCAN+rVV10 single point with band energies, 3 runs (48 atoms, 32 k-points): from 7 s (bands at 17 k-points) to 15 s (bands at 79 k-points) on 16 vCPUs (AMD EPYC), summing to 32 s.", "Together these used 33 vCPU-minutes."]}}